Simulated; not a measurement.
{"property": "capture of carriers at a defect's level", "host": "β-Si₃N₄", "formula": "Si3N4", "space_group": "P6_3/m", "defect": "P on a site of Si next to an interstitial H", "symbol": "P_Si–H_i", "level": "(+2/+1)", "method": "Every value is calculated by DFT, and not measured, in our plane-wave PAW DFT code. Each is under its method's name: the screened hybrid HSE06; DD-r²SCAN, which is r²SCAN with a share of 1/ε∞ = 0.248 of unscreened exact exchange; the middle-range hybrid HISS; or plain r²SCAN, whose gap is too narrow. The cell has 168 sites, on r²SCAN's lattice, with one mean-value k-point and smooth cutoffs centred on 480 eV (HSE06 and HISS) and 510 eV (DD-r²SCAN and r²SCAN). Each charge's start came from a search of many sites, shapes and spins in r²SCAN and HSE06, on an earlier build. HSE06 relaxed those starts. To find two states that a downhill path joins, one charge's structure is then given the other charge and relaxed. Each method relaxed both states at those spins, and followed each along the line through the minima, with closed shells kept unpolarised. Lower electronic states were searched for at both minima's structures, and not at the other points. The points take a looser SCF tolerance than the default, which moved a test's energy by under 0.2 meV. Where the carrier leaves its orbital on the defect, the difference of the two curves is extended as a straight line. Levels have Kumagai and Oba's correction (Phys. Rev. B 89, 195205), and count from that method's own band edges. The ions beyond the cell are added, as a second vibration that a point charge displaces, to the relaxation energies, Huang–Rhys factors, light, barriers and cross-sections. Cross-sections follow Alkauskas, Yan and Van de Walle (Phys. Rev. B 90, 075202), on each method's anharmonic curves. All take HSE06's electron–phonon coupling with the bands within 26 meV of the edge, uncorrected for the cell's charge, and a point charge's Sommerfeld factor at HSE06's harmonic mean mass. That analysis is by our own code. There is no spin–orbit coupling, dispersion term, vibrational entropy or narrowing of the gap by vibrations.", "lab_check": {"result": "This kind missed most of the marks that were set before it was compared with measurements. Only its levels passed. The figures are HSE06's, mostly for Si, Ge and GaN, and no gate oxide or silicon nitride was checked.", "levels": "Passed in HSE06 and DD-r²SCAN, and missed in the other two. 55 of 57 were found, and missed by 0.13 eV on average (10% of the gap), and by up to 0.67. DD-r²SCAN's missed by 0.13, HISS's by 0.18 and r²SCAN's by 0.28. Differences within a host missed by 0.14 eV, which is 90% of their mean size, though those over 0.2 eV had the right sign in 93% of pairs. The only three in oxides (Ga₂O₃ and ZnO) were all about 0.4 eV too shallow (34 to 71% of their depth). HSE06's gaps of GaN and AlN are 8% too narrow, and the other hybrids' 5 to 16% too wide. Oxides' gaps may be further off.", "relaxation_energies": "Missed. 20 were too large by 0.17 eV on average (53% of the measured mean), as an offset and not a factor, and the other hybrids' were larger still. In GaN about 0.07 eV of that comes from how the measured ones are defined. Changes within a host were good to 28%, and those over 0.1 eV had the right sign in 96% of pairs. Ten phonon energies were 37% too low, largely as they leave out the ions beyond the cell.", "light": "Missed. All 16 energies were too low, by 0.45 eV on average (17%; DD-r²SCAN's missed by 12% and HISS's by 11%) and by up to 1.3 in ZnO, though changes over 0.2 eV within a host all had the right sign. Ten widths in GaN were within 11% on average, but their order was unreliable.", "cross_sections": "Missed badly. 30 of 44 got a value. The 16 that release under three times their relaxation energy were off by a median factor of 10, and by up to 10⁵. The other 14 were off by a median factor of about 6,000, and by up to 10¹⁰ or more, nearly all too low, as were all 7 at attractive centres.", "barriers": "Missed. The cross-sections' own had a value for only 11, which missed by 0.02 eV on average, or as much as their size. Of the 16 classical barriers on the curves, 8 were under 0.1 eV, and the rest were 0.12 to 2.3 eV. So a high barrier or a small cross-section here doesn't show that the real capture is slow."}, "known_error": "A random sample, of 69 levels of 25 defects, was repeated in HSE06 in a cell about twice as large, at one k-point. In gaps over 2 eV the levels moved by 0.3% of the gap on average, the relaxation energies by 1.5% of their mean and the barriers by 5% of theirs. In narrower gaps those were 1.3%, 7% and 27%, the last mostly in a few cases. Cross-sections typically moved under twofold, but at worst by over 10⁵ (in Ge). By the later, fuller set of those repeats, about one in nine distances between the minima, and one in seven Huang–Rhys factors, moved by 10% or more. Searching 26 crossings in all coordinates changed their barriers by about 20% of their mean, and lowered 5 by over 0.1 eV. In a small cell, VASP's HSE06 repeated 172 sums of the two relaxation energies to 0.3% of their mean in the wider gaps, and to 0.5% in the narrower. In one more it ended in another electronic state, and was 55% higher. A barrier that rests on an extended curve is rough. Searching 61 defects again, with three times the random moves, found a lower state at 7 of their 183 stable charges (4%).", "definitions": "Q is the mass-weighted distance along the straight line from the higher charge's minimum (x = 0) to the lower's (x = 1). A charge's relaxation energy is its energy at the other's structure above its own minimum. Its phonon energy is from the cell's curvature along Q about that minimum, and its Huang–Rhys factor counts the phonons in its relaxation. A barrier on the curves is the least classical energy at which the two states meet, with the carrier at its band's edge. Tunnelling or a crossing off the line can make a real activation energy far lower, and a repulsive centre's field adds to it. Marcus's is (released − λ)²/4λ, for the mean relaxation energy λ, where the two are within twofold. A capture is inverted if it releases more than the final charge's relaxation energy. Light's energies are vertical ones, between the level and that band's edge. They're given where they lie in the gap and both charges keep the carrier on the defect, and don't show that it glows. A width is at half height, for a Gaussian. It takes one vibration along the line for all those in the cell, and so is narrower than they would give wherever soft and stiff ones both take part. A cross-section is for direct capture by many phonons alone, into one final structure, and is the coefficient over √(3kT/m), with the density-of-states mass. It leaves out capture through excited or hydrogen-like states, other vibrations, Auger capture and light, so a real one can be far larger. The carrier is taken to be in its band, though many oxides trap holes by themselves. A host's atom between the sites, with an empty site beside it, has sometimes just swung aside by about 1 Å, with its bonds whole. A small v is a vacancy.", "notes_with_values_in_HSE06_unless_they_name_another_method": ["Some of these results are doubtful; see the notes after them."], "band_gap_eV": {"HSE06": 5.77, "DD-r²SCAN": 6.95, "HISS": 6.62, "r²SCAN": 4.99}, "level_above_valence_band_eV": {"HSE06": 3.25, "DD-r²SCAN": 3.64, "HISS": 3.73, "r²SCAN": 2.43}, "distance_between_the_minima_u½Å": {"HSE06": 1.9, "DD-r²SCAN": 1.89, "HISS": 1.89, "r²SCAN": 1.9}, "longest_move_of_an_atom_Å": {"HSE06": 1.16, "DD-r²SCAN": 1.17, "HISS": 1.17, "r²SCAN": 1.16}, "part_of_each_relaxation_energy_from_ions_beyond_the_cell_eV": 0.21, "states": [{"charge": 2, "net_spin_μB": 0, "structure_in_HSE06": "One P lies on a 4-fold site of Si, with 4 N at 1.65 to 1.66 Å. One H lies between the sites, with 1 N at 1.03 Å. Those two atoms are 3.91 Å apart.", "relaxation_energy_eV": {"HSE06": 4.44, "DD-r²SCAN": 4.63, "HISS": 4.95, "r²SCAN": 3.86}, "phonon_energy_meV": {"HSE06": 342, "DD-r²SCAN": 350, "HISS": 356, "r²SCAN": 337}, "Huang_Rhys_factor": {"HSE06": 14.0, "DD-r²SCAN": 14.0, "HISS": 15.0, "r²SCAN": 12.0}}, {"charge": 1, "net_spin_μB": 1, "structure_in_HSE06": "One P lies on a 4-fold site of Si, with 4 N at 1.65 to 1.66 Å. One H lies between the sites, with 9 N at 2.41 to 2.85 Å and 3 Si at 2.66 to 2.70 Å. Those two atoms are 3.11 Å apart. Only an atom's twelve nearest neighbours are counted, and others may be as near as the last.", "relaxation_is_a_rough_one_from_an_extended_curve_in": "HSE06, DD-r²SCAN, HISS and r²SCAN", "relaxation_energy_eV": {"HSE06": 2.69, "DD-r²SCAN": 2.69, "HISS": 2.99, "r²SCAN": 2.73}, "phonon_energy_meV": {"HSE06": 65, "DD-r²SCAN": 67, "HISS": 69, "r²SCAN": 65}, "Huang_Rhys_factor": {"HSE06": 40.0, "DD-r²SCAN": 38.0, "HISS": 42.0, "r²SCAN": 40.0}}], "electron_capture": {"reaction": "P_Si–H_i(+2) + e⁻ → P_Si–H_i(+1)", "centre": "attractive", "energy_released_eV": {"HSE06": 2.52, "DD-r²SCAN": 3.31, "HISS": 2.89, "r²SCAN": 2.56}, "barrier_rests_on_an_extended_curve_in": "HSE06, DD-r²SCAN, HISS and r²SCAN", "barrier_on_the_curves_eV": {"HSE06": 0.01, "DD-r²SCAN": "0.0 to 0.2, by where the extension begins", "HISS": 0.0, "r²SCAN": 0.01}, "Marcus's_barrier_eV": {"HSE06": 0.08, "DD-r²SCAN": 0.01, "HISS": 0.07, "r²SCAN": 0.04}, "doubts_on_the_cross_section": "A value over 6.0e-14 cm² passes what s-wave scattering allows at 300 K, so it only shows that the capture is very fast.", "direct_multiphonon_cross_section_at_300_K_cm²": {"HSE06": 3.8e-13, "HISS": 3.6e-13, "r²SCAN": 3.9e-13}, "its_range_among_the_hybrids_in_decades": 0.0, "in_HSE06": {"coupling_eV_per_u½Å": 0.062, "coupling_taken_at": "P_Si–H_i(+1)", "Sommerfeld_factor_at_300_K": 29.0, "coefficient_at_300_K_cm³_per_s": 5.3e-06, "cross_section_cm²": {"150 K": 7.6e-13, "450 K": 2.5e-13}, "its_activation_energy_near_300_K_eV": -0.03}}, "hole_capture": {"reaction": "P_Si–H_i(+1) + h⁺ → P_Si–H_i(+2)", "centre": "repulsive", "energy_released_eV": {"HSE06": 3.25, "DD-r²SCAN": 3.64, "HISS": 3.73, "r²SCAN": 2.43}, "Marcus's_barrier_eV": {"HSE06": 0.01, "DD-r²SCAN": 0.0, "HISS": 0.0, "r²SCAN": 0.06}, "direct_multiphonon_cross_section_at_300_K_cm²": {"HSE06": 1.8e-21, "DD-r²SCAN": 8e-21, "HISS": 2.3e-21, "r²SCAN": 4.1e-23}, "its_range_among_the_hybrids_in_decades": 0.6, "in_HSE06": {"coupling_eV_per_u½Å": 0.09, "coupling_taken_at": "P_Si–H_i(+1)", "Sommerfeld_factor_at_300_K": 0.00019, "coefficient_at_300_K_cm³_per_s": 2.1e-14, "cross_section_cm²": {"150 K": 4.6e-23, "450 K": 1.9e-20}, "its_activation_energy_near_300_K_eV": 0.15}}, "agreement_between_methods": {"the_level_lies": {"in the gap's upper half": "HSE06, DD-r²SCAN and HISS", "in the gap's lower half": "r²SCAN"}, "the_lower_barrier_on_the_curves_is": {"the electron's": "HSE06, HISS and r²SCAN"}, "the_electron's_capture_is": {"not inverted": "HSE06, HISS and r²SCAN", "inverted": "DD-r²SCAN"}, "the_hole's_capture_is": {"not inverted": "HSE06, DD-r²SCAN, HISS and r²SCAN"}, "range_of_λ_among_the_hybrids_as_percent_of_its_mean": 11}, "atoms_in_HSE06": {"orbital_that_takes_the_carrier": "By Löwdin's projections at x = 0.5 and one k-point, which can make like atoms differ, it has 59% on H1 (mostly s) and 25% on N1 (mostly p), and 1% on the half of the atoms that is furthest from the defect.", "bonds_and_near_distances_that_change_most_Å_from_+2_to_+1": ["N1–H1 1.030 → 2.415", "Si1–N1 1.866 → 1.739", "Si3–N1 1.841 → 1.733", "N1–Si2 1.843 → 1.735", "Si1–N7 1.690 → 1.729", "Si2–N8 1.701 → 1.728"], "columns": "atom | place at x = 0, in Å from the defect's middle | move to x = 1, in Å | moments at x = 0 and 1, in μB | Bader charges likewise", "nearest_atoms": ["P1 | 0.28 1.79 -0.72 | 0.00 0.01 0.00 | 0.00 0.01 | 3.59 3.59", "H1 | -0.28 -1.79 0.72 | 0.75 0.88 0.06 | 0.00 0.62 | 0.41 -0.02", "N1 | -0.79 -2.69 0.73 | -0.13 -0.20 0.00 | 0.00 0.05 | -2.03 -2.38", "N2 | 0.47 3.43 -0.72 | 0.00 0.01 0.00 | 0.00 0.00 | -2.31 -2.31", "N3 | -0.51 1.31 -2.10 | 0.00 0.00 0.00 | 0.00 0.00 | -2.31 -2.31", "N4 | 1.79 1.12 -0.72 | 0.00 0.00 0.00 | 0.00 0.01 | -2.31 -2.31", "N5 | -0.51 1.30 0.66 | -0.01 0.04 0.00 | 0.00 0.04 | -2.31 -2.31", "Si1 | 0.81 -3.65 0.73 | -0.12 0.09 0.00 | 0.00 0.03 | 3.17 3.19", "Si2 | -1.77 -2.38 2.25 | 0.04 -0.03 -0.07 | 0.00 0.01 | 3.18 3.19", "Si3 | -1.78 -2.40 -0.80 | 0.04 -0.03 0.07 | 0.00 0.01 | 3.18 3.19", "Si4 | 0.28 1.82 -3.63 | 0.00 0.00 0.00 | 0.00 0.00 | 3.19 3.19", "Si5 | 0.28 1.81 2.19 | 0.00 0.01 0.00 | 0.00 0.01 | 3.19 3.19", "N6 | 2.83 -1.08 0.72 | 0.05 0.00 0.00 | 0.00 0.05 | -2.39 -2.38", "N7 | 0.46 -5.31 0.73 | 0.01 0.03 0.00 | 0.00 0.00 | -2.39 -2.39", "N8 | -3.32 -3.08 2.17 | -0.01 0.00 0.02 | 0.00 0.00 | -2.39 -2.39"]}, "curves_in_HSE06": {"columns": "x | Q in u½Å | the cell's energy in eV above its own minimum, of P_Si–H_i(+2) | of P_Si–H_i(+1). Brackets mark a point that the curve leaves out, as one charge's electrons are changing their state there or before it, and a dash one that wasn't obtained.", "points": ["-0.20 | -0.37 | 2.666 | (4.489)", "-0.16 | -0.29 | 1.450 | (3.273)", "-0.11 | -0.21 | 0.629 | (2.451)", "-0.08 | -0.14 | 0.270 | (2.091)", "0.00 | 0.00 | 0.000 | (1.819)", "0.10 | 0.19 | 0.278 | (1.690)", "0.20 | 0.38 | 0.860 | 1.369", "0.30 | 0.57 | 1.525 | 1.028", "0.40 | 0.76 | 2.168 | 0.724", "0.50 | 0.95 | 2.741 | 0.482", "0.60 | 1.14 | 3.220 | 0.298", "0.70 | 1.33 | 3.601 | 0.164", "0.80 | 1.52 | 3.888 | 0.072", "0.90 | 1.71 | 4.094 | 0.018", "1.00 | 1.90 | 4.231 | 0.000", "1.26 | 2.39 | 4.396 | 0.124", "1.52 | 2.89 | 4.497 | 0.507", "1.78 | 3.38 | (4.752) | 1.171", "2.04 | 3.87 | (5.473) | 2.224"]}, "host_crystal": {"primitive_cell_Å": ["0.0000 0.0000 -2.9061", "3.8027 -6.5865 0.0000", "-7.6055 0.0000 0.0000"], "supercell_matrix": [[0, 2, 1], [0, 1, -1], [-4, -1, 0]], "nearest_image_Å": 13.2, "means_over_directions_in_r²SCAN": {"optical_permittivity": 4.02, "static_permittivity": 7.75, "mean_longitudinal_optical_phonon_meV": 130}, "masses_of_one_band_and_valley_in_HSE06": {"electron": {"density_of_states": 0.71, "harmonic_mean": 0.47}, "hole": {"density_of_states": 1.0, "harmonic_mean": 0.96}}}, "notes_on_the_results": {"notes_with_values_in_HSE06_unless_they_name_another_method": ["This P_Si–H_i(+2) lies 0.08 eV above the lowest that was found at that charge, and so is metastable. The level between the two charges' lowest states is at 3.33 eV from the valence band's edge.", "At the other charge's structure P_Si–H_i(+2) has a lower electronic state than the one whose values are given: by 0.36 eV in HSE06 (net spin 0 μB), 0.44 eV in DD-r²SCAN (net spin 0 μB), 0.37 eV in HISS (net spin 2 μB) and 0.54 eV in r²SCAN (net spin 2 μB).", "In P_Si–H_i(+2) the parts have moved apart.", "P_Si–H_i(+1) is never the lowest charge (a negative U), by at least 1.04 eV: +2 and 0 are equal at 2.30 eV from the valence band's edge.", "In the search for starts this pair at +2 lay above its separated parts at every Fermi level, so there it isn't bound, and would last only while they can't move.", "In HSE06, HISS and r²SCAN the curves leave out one or more points at or between the minima, from where the energy or slope breaks from their trend, so barriers beyond that are less sure.", "In HSE06, DD-r²SCAN, HISS and r²SCAN an atom moves by over 0.6 Å, so one straight vibration describes the change only roughly."]}, "run_times": ["HSE06 relaxation and search for lower electronic states in our DFT code, 4 runs (169 atoms): 15 to 24 s each on one H200.", "HSE06 in our DFT code: both charges' relaxations, the points of both curves, and the searches for lower electronic states (169 atoms): 155 s on one H200.", "HSE06 relaxation of the perfect supercell, and band edges in the primitive cell, in our DFT code (168 atoms): 27 s on one H200.", "HSE06 electron–phonon couplings with the band edges in our DFT code (169 atoms): 87 s on one H200.", "DD-r²SCAN in our DFT code: both charges' relaxations, the points of both curves, and the searches for lower electronic states (169 atoms): 190 s on one H200.", "DD-r²SCAN relaxation of the perfect supercell, and band edges in the primitive cell, in our DFT code (168 atoms): 17 s on one H200.", "HISS in our DFT code: both charges' relaxations, the points of both curves, and the searches for lower electronic states (169 atoms): 211 s on one H200.", "HISS relaxation of the perfect supercell, and band edges in the primitive cell, in our DFT code (168 atoms): 37 s on one H200.", "r²SCAN in our DFT code: both charges' relaxations, the points of both curves, and the searches for lower electronic states (169 atoms): 611 s on 32 vCPUs (Intel Xeon).", "r²SCAN relaxation of the perfect supercell, and band edges in the primitive cell, in our DFT code (168 atoms): 12 s on 32 vCPUs (AMD EPYC)."]}